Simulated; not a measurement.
{"formula": "SrTiO3", "space_group": "Pm-3m", "property": "a dopant's or impurity's charge states, levels and formation energy", "of": {"defect": "Ca on Ti's site"}, "series": ["Guests on Ti's site in SrTiO3 (Pm-3m)", "Ca on Ti's site in different crystals"], "results": {"r²SCAN": {"method": {"name": "r²SCAN supercell at one k-point, searched from several starting structures in PBEsol, corrected for its size, and set against HSE06's band edges, with the energies of the states that are stable or nearly so from a larger supercell of 130 atoms", "program": "VASP 6.6.1 for the supercells and the alignment of the band edges, and our DFT code for the host's permittivities, gap in HSE06 and competing phases, with our own scripts for the search, the relaxations and the size correction", "known_error": "As it's run here, against 16 measured levels of s and p elements on a site (12 in Si or Ge), this method was 0.09 eV off on average, or 7% of the gap (34% at worst), where guessing mid-gap is 31% off. That passed our mark. It gave no value for 2 more. The tests of the method as it's run here weren't blind: the calculation, and our rules for which values count, were refined after results on those cases had been seen, though nothing was fitted to them. Formation energies were checked only for 8 interstitial 3d metals in Si, and were 0.43 eV (16%) from measured ones on average, and mostly too low.", "formation_energies": "They are VASP's, all lowered by 0.10 eV, which is our DFT code's difference from it on single points at a charge of −2, each with its own elements. That is because VASP's PAW files here are lighter."}, "values": {"host_band_gap_in_HSE06_eV": 3.33, "stable_charges": [0, -2], "further_charges_may_be_stable": true, "transition_levels": [{"charges": "0/-2", "above_valence_band_eV": 0.67, "below_conduction_band_eV": 2.66}], "formation_energy_with_fermi_level_at_valence_band_top_eV": {"0": 3.32, "-2": 4.66}, "formation_energy_with_fermi_level_in_mid_gap_eV": 1.33, "growth_for_these_energies": {"favours_the_defect": "most", "chemical_potentials_from_elements_at_0_K_eV": {"Ca": -5.31, "Ti": -8.87}, "in_equilibrium_with": ["O₂ gas at 1000 K and 1 bar", "solid CaO from the Materials Project", "solid Sr₄Ti₃O₁₀ from the Materials Project"]}}, "bader_charges": {"method": "Bader's partition of r²SCAN's density in our DFT code, on VASP's structures and spins, in units of e. They are usually much smaller than formal charges.", "by_the_cell's_charge": {"0": {"guest": 1.53, "atom_that_it_replaces": 2.34, "nearest_neighbours": [{"element": "O", "count": 6, "mean_charge": -1.22, "in_the_perfect_crystal": -1.32}]}, "−2": {"guest": 1.5, "atom_that_it_replaces": 2.34, "nearest_neighbours": [{"element": "O", "count": 6, "mean_charge": -1.32, "in_the_perfect_crystal": -1.32}]}}}, "second_code": {"method": "Our DFT code repeated the stable states in r²SCAN as single points on VASP's structures and spins, with its own PAW files and its own energies of the elements. It then searched each for a lower electronic state, with the spin free and the atoms held. The structures, the band edges, any change in a larger supercell and any hydrogen-like estimate are taken from the first calculation, so those aren't checked.", "levels_above_valence_band": {"(0/−2)": {"VASP_eV": 0.67, "dft_eV": 0.69, "difference_as_percent_of_the_gap": 0.7}}, "formation_energy_from_the_elements_in_mid_gap": {"VASP_eV": 4.99, "dft_eV": 4.89, "difference_as_percent": -2.1}, "search_by_charge": {"0": "It found no state more than 0.05 eV lower.", "−2": "It found no state more than 0.05 eV lower."}}}, "HSE06": {"method": {"name": "HSE06 supercell at one k-point, with the atoms relaxed from where r²SCAN left them after a search in PBEsol, and corrected for its size, with r²SCAN's changes of energy in a larger supercell of 130 atoms", "program": "Our DFT code, after the semilocal runs in VASP 6.6.1, with our own scripts for the search, the relaxations and the size correction", "known_error": "As it's run here, against 18 measured levels of s and p elements on a site (13 in Si or Ge), this method was 0.08 eV off on average, or 9% of the gap (36% at worst), and mostly too high, where guessing mid-gap is 32% off. That passed our mark. The tests of the method as it's run here weren't blind: the calculation, and our rules for which values count, were refined after results on those cases had been seen, though nothing was fitted to them."}, "values": {"host_band_gap_eV": 3.33, "stable_charges": [0, -2], "further_charges_may_be_stable": true, "transition_levels": [{"charges": "0/-2", "above_valence_band_eV": 0.77, "below_conduction_band_eV": 2.56}]}}, "DD-RSH-CAM": {"method": {"name": "DD-RSH-CAM supercell at one k-point, with the atoms relaxed from where r²SCAN left them after a search in PBEsol, and corrected for its size, with r²SCAN's changes of energy in a larger supercell of 130 atoms", "program": "Our DFT code, after the semilocal runs in VASP 6.6.1, with our own scripts for the search, the relaxations and the size correction", "known_error": "As it's run here, against 16 measured levels of s and p elements on a site (13 in Si or Ge), this method was 0.10 eV off on average, or 10% of the gap (42% at worst), and mostly too high, where guessing mid-gap is 31% off. That passed our mark. It gave no value for 2 more. The tests of the method as it's run here weren't blind: the calculation, and our rules for which values count, were refined after results on those cases had been seen, though nothing was fitted to them."}, "values": {"host_band_gap_eV": 4.27, "stable_charges": [0, -2], "further_charges_may_be_stable": true, "transition_levels": [{"charges": "0/-2", "above_valence_band_eV": 1.29, "below_conduction_band_eV": 2.98}]}}}, "formation_energy_from_the_elements_in_mid_gap": {"about": "The guest comes from its element at 0 K, and any atom that it replaces returns to its own, so no compound limits their chemical potentials. The Fermi level is in the middle of HSE06's gap, and each method has its own lowest charge there. The elements have r²SCAN's structures and magnetic orders in each method, but for weak moments and moves worth under 0.05 eV, and any change that r²SCAN found in a larger supercell is added in each. Unless it's noted otherwise, the r²SCAN and rev-vdW-DF2 values are VASP's, shifted by our DFT code's difference from it on single points in r²SCAN. The HSE06 value comes from the same code and supercells as its levels, with no dispersion forces. The rev-vdW-DF2 value comes from single points in VASP on r²SCAN's structures and spins, at each charge within 0.5 eV of the lowest in r²SCAN. HSE06's and rev-vdW-DF2's formation energies haven't been checked against measurements. HSE06's value rests on elemental Ti, and a hybrid is poorly suited to a metal with partly filled d bands.", "r²SCAN": {"program": "VASP, shifted towards our DFT code", "charge": -2, "energy_eV": 4.89}, "HSE06": {"program": "our DFT code", "charge": -2, "energy_eV": 4.87, "by_charge_with_fermi_level_at_valence_band_top_eV": {"0": 6.66, "−2": 8.2}}, "rev-vdW-DF2": {"program": "VASP, shifted towards our DFT code", "charge": -2, "energy_eV": 4.4}, "agreement": {"on_the_sign": "they agree", "spread_eV": 0.49, "spread_as_percent_of_the_mean_size": 10}}, "explaining_quantities": {"about": "These are for the first supercell, and the charges that came out stable, except those whose energy is only an estimate. Each functional relaxes from the last one's structure, and stops once it's predicted to gain under 8 meV more (16 in r²SCAN, after its first step), so distances may be a few hundredths of an Å off its own minimum, or still the last one's. One k-point can split bonds that should be equal, by as much as 6% for a soft centre in a narrow gap, and so a splitting of that size doesn't show a real distortion. A guest's move off its site may be false too. Orbitals are Kohn–Sham ones at the supercell's one k-point, which misses the band edges, and count from that functional's own valence-band top with no correction for the cell's charge, so they aren't transition levels. The nearest atoms needn't all be bonded.", "host_band_edges_on_r²SCAN's_structure_with_the_mean_potentials_aligned": {"r²SCAN": {"valence_band_top_eV": 0.0, "conduction_band_bottom_eV": 2.24}, "HSE06": {"valence_band_top_eV": -0.7, "conduction_band_bottom_eV": 2.63}}, "r²SCAN": {"moments_and_shares": "within VASP's atomic spheres", "nearest_atoms_of_the_replaced_atom_Å": {"O": [1.95, 1.95, 1.95, 1.95, 1.95, 1.95]}, "by_charge": {"0": {"nearest_atoms_Å": {"O": [2.15, 2.15, 2.17, 2.27, 2.41]}, "guest_off_its_site_Å": 0.21, "largest_move_of_a_host_atom_Å": 1.13, "the_cell's_moment_μB": 0, "highest_filled_orbital": {"eV": -0.33, "percent_on_the_guest": 0}, "lowest_empty_orbital": {"eV": 2.82, "percent_on_the_guest": 1}}, "-2": {"nearest_atoms_Å": {"O": [2.15, 2.15, 2.15, 2.15, 2.16, 2.16]}, "guest_off_its_site_Å": 0.0, "largest_move_of_a_host_atom_Å": 0.39, "the_cell's_moment_μB": 0, "highest_filled_orbital": {"eV": -0.38, "percent_on_the_guest": 0}, "lowest_empty_orbital": {"eV": 2.8, "percent_on_the_guest": 0}}}}, "HSE06": {"moments_and_shares": "Hirshfeld's and Voronoi's, in our DFT code", "nearest_atoms_of_the_replaced_atom_Å": {"O": [1.95, 1.95, 1.95, 1.95, 1.95, 1.95]}, "by_charge": {"0": {"nearest_atoms_Å": {"O": [2.15, 2.17, 2.25, 2.44]}, "guest_off_its_site_Å": 0.19, "largest_move_of_a_host_atom_Å": 1.12, "the_cell's_moment_μB": 0, "highest_filled_orbital": {"eV": -0.37, "percent_on_the_guest": 0}, "lowest_empty_orbital": {"eV": 4.02, "percent_on_the_guest": 0}}, "-2": {"nearest_atoms_Å": {"O": [2.16, 2.16, 2.16, 2.16, 2.17, 2.17]}, "guest_off_its_site_Å": 0.0, "largest_move_of_a_host_atom_Å": 0.38, "the_cell's_moment_μB": 0, "highest_filled_orbital": {"eV": -0.42, "percent_on_the_guest": 0}, "lowest_empty_orbital": {"eV": 3.96, "percent_on_the_guest": 0}}}}, "DD-RSH-CAM": {"moments_and_shares": "Hirshfeld's and Voronoi's, in our DFT code", "nearest_atoms_of_the_replaced_atom_Å": {"O": [1.95, 1.95, 1.95, 1.95, 1.95, 1.95]}, "by_charge": {"0": {"nearest_atoms_Å": {"O": [2.15, 2.15, 2.17, 2.24, 2.49]}, "guest_off_its_site_Å": 0.16, "largest_move_of_a_host_atom_Å": 1.12, "the_cell's_moment_μB": 0, "highest_filled_orbital": {"eV": -0.37, "percent_on_the_guest": 0}, "lowest_empty_orbital": {"eV": 4.97, "percent_on_the_guest": 0}}, "-2": {"nearest_atoms_Å": {"O": [2.16, 2.16, 2.16, 2.16, 2.17, 2.17]}, "guest_off_its_site_Å": 0.0, "largest_move_of_a_host_atom_Å": 0.36, "the_cell's_moment_μB": 0, "highest_filled_orbital": {"eV": -0.42, "percent_on_the_guest": 0}, "lowest_empty_orbital": {"eV": 4.92, "percent_on_the_guest": 0}}}}}, "structure": {"host": {"relaxed_in": "r²SCAN", "relaxed_by": "our DFT code", "cell": {"a": 3.907}, "sites": [["Sr", "1a", 0, 0, 0], ["Ti", "1b", 0.5, 0.5, 0.5], ["O", "3c", 0, 0.5, 0.5]], "starting_structure": "a measured one from the Crystallography Open Database"}, "defect_in_r²SCAN": {"supercell_vectors_Å": [[3.907, 7.813, 3.907], [3.907, 3.907, -7.813], [-3.907, 7.813, -3.907]], "the_16_nearest_atoms_from_the_guest_by_charge_Å": {"0": [["O", -0.06, -0.06, 2.14], ["O", 0.2, 0.12, -2.13], ["O", 0.51, -2.09, -0.06], ["O", -0.13, 2.16, 0.08], ["O", 2.25, 0.25, 0.05], ["O", -2.2, -0.97, -0.04], ["Sr", -1.7, -2.07, 2.09], ["Sr", 2.12, -1.86, -1.91], ["Sr", -1.75, 2.09, 2.07], ["Sr", -1.73, 2.05, -2.13], ["Sr", -1.73, -2.02, -2.19], ["Sr", 2.17, -1.9, 1.9], ["Sr", 2.08, 1.97, -1.95], ["Sr", 2.15, 1.98, 1.93], ["Ti", -3.8, 0.25, 0.0], ["O", -3.27, 2.0, -0.07]], "-2": [["O", -0.23, 2.13, 0.18], ["O", 0.3, 0.15, -2.13], ["O", 0.23, -2.14, -0.17], ["O", -0.3, -0.16, 2.13], ["O", -2.14, -0.21, -0.26], ["O", 2.14, 0.21, 0.28], ["Sr", 1.96, -1.97, 1.93], ["Sr", -1.96, 1.97, -1.93], ["Sr", 1.98, -1.95, -1.97], ["Sr", -1.98, 1.94, 1.97], ["Sr", 1.98, 1.99, -1.94], ["Sr", -1.99, -1.99, 1.94], ["Sr", -1.94, -2.0, -1.99], ["Sr", 1.93, 2.0, 1.99], ["Ti", 0.01, 0.0, -3.91], ["Ti", -0.01, -0.01, 3.91]]}}}, "notes": {"on all the methods": ["The perfect crystal gains by a distortion that a defect or a carrier set off in another calculation, so it is probably unstable at 0 K. These numbers count from the undistorted form, and a state whose cell has taken up that distortion comes out too low.", "Charges from 0 to −2 were calculated, in a supercell of 60 atoms whose images lie 9.6 Å apart. There, at one mean-value k-point, away from Γ, VASP relaxed 40 defect structures with PBEsol, and then, with r²SCAN, the best at each charge that the defect held. A relaxation stops, often at its first step in the second functional, once it is predicted to gain under 4 meV more in the first or 8 meV in the second (16 after its first step), and that gain is counted. One that runs out of steps may have up to 50 meV left. The size correction (after Kumagai and Oba) uses a static permittivity taken as over 200. In our DFT code's perturbation theory with r²SCAN a polar vibration is imaginary, at 91i cm⁻¹, so the crystal has no static permittivity of its own, and that vibration is taken as real and very soft. Of the structures in PBEsol, 24 began from random distortions, at charges of 0 and −2, and twelve of these came to no usable end. Where PBEsol left other forms near the best there, the lowest few were relaxed in r²SCAN too. Last, at 0, five in PBEsol began with two of the host's O atoms joined, which led to a lower state at a charge of 0. That stage, with its finds carried to nearby charges, lowered the first supercell's own state by 0.95 eV at 0.", "No run was made at a positive charge, since the search stops where PBEsol shows no level of the defect's own for more holes, so such a state isn't ruled out.", "This Ca has no valence electron left to give once the defect's charge is −2, so at 0 the further holes are on the host's atoms.", "Only the nearest neighbours are listed, so longer bonds may be left out.", "Every value leaves out spin–orbit coupling, which in r²SCAN narrows the host's gap by 0.02 eV (1%).", "The host was relaxed with its symmetry kept. On a coarser k-mesh that both codes took, VASP's gap with the supercell's PAW files differs from our DFT code's in HSE06 by −0.077 eV (−2.3%), and in DD-RSH-CAM by −0.089 eV (−2.1%). The conduction-band bottom is set by our DFT code's gap, so depths below it from VASP's cells would change by as much against VASP's own.", "DD-RSH-CAM's share of exact exchange comes from the electronic permittivity in r²SCAN, and wasn't made self-consistent. Fitted to the screening in the random-phase approximation on r²SCAN's bands, its inverse range is 1.43 Å⁻¹.", "The search can still miss a lower structure. In 91 settled defects of a random sample, twelve further random starting structures at each charge that they held lowered the least energy at some Fermi level by over 0.1 eV in 11, in r²SCAN's first supercell. The median of those falls was 0.4 eV (17% of the gap), and the largest 1.9 eV. Counting unstable charges too, 27 of 424 states fell by over 0.1 eV. This record's values include no such further random structures.", "To scale any error here, 0.1 eV is 3% of this crystal's gap in HSE06. The tests and other runs of ours that the methods' notes cite mostly used earlier builds of the programs."], "on r²SCAN": ["Aligned by the mean electrostatic potential, HSE06's valence-band top lies 0.70 eV below r²SCAN's, and its conduction-band bottom 0.39 eV above r²SCAN's, whose gap is 2.24 eV with the supercell's settings. Unless it is said below, a deep level stays put while those edges move, so its depth changes by that edge's shift.", "With r²SCAN, VASP also relaxed the states that are stable or nearly so in a larger supercell, of 130 atoms whose images lie 12.4 Å apart, and corrected them likewise. That changed their energies by −0.16 eV at 0, −0.08 eV at −1 with the hole trapped and −0.05 eV at −2. The results include those changes, while the structures and the relaxation that follows a capture are the first cell's. Any other charge takes the change of the nearest one that was repeated without a trapped carrier. Counting from the valence-band top, the first cell alone gave (0/−2) at 0.61 eV.", "The level (0/−2) takes more than one electron at once (negative U), and there the charge −1 lies 0.26 eV higher with its hole self-trapped (and its self-interaction taken out).", "At a charge of −2, it has 6 O at 2.16 Å, where Ti had 6 O at 1.95 Å.", "The following capture's numbers are only for information, and aren't settled, since one of its two states is never stable. At a charge of −1 the defect can capture an electron from the conduction-band bottom, which frees 2.92 eV. The atoms then move, by 3.2 amu^½ Å in mass-weighted distance, and give 1.23 eV to phonons, so the emission peaks at 1.69 eV. Of that relaxation, 0.35 eV is the correction for the cell's size, mostly for the ions' polarisation beyond it. The motion and its forces are only those within the cell. By the forces that set off that motion, the phonons' mean energy is 62 meV, and so the Huang–Rhys factor is 20. That makes the band 0.65 eV wide at half its height in the cold, and 0.71 eV at 300 K. The two states' parabolas cross 0.58 eV up, which is the classical barrier to capture without light. Any error in HSE06's gap passes into these energies. This capture is at the level (−1/−2), 0.41 eV above the valence-band top and 2.92 eV below the conduction-band bottom. That isn't among the levels above, since the state at a charge of −1 misses being stable by 0.26 eV where it comes nearest. In that state the hole traps itself. It is shared by two O, which close from 2.66 to 2.30 Å and hold 46% and 34% of its orbital.", "With the Fermi level at the valence-band top, the formation energy is 4.25 eV at a charge of −1. By these runs that charge is never stable.", "O₂ is taken as no richer than at 1000 K and 1 bar, and all else is at 0 K. With the Fermi level less than 1.00 eV below the conduction-band bottom its energy is below zero, so it would form until it had pushed the Fermi level back.", "In such a compound of Ti, HSE06's gap may be too wide as well as too narrow, and the levels' depths err with it. The edges' error also passes into the formation energies of charged states, and of those with a shallow or localised carrier.", "The chemical potentials rest on energies at 0 K in r²SCAN, by our DFT code, of the elements, the host and any competing phases, each relaxed within its symmetry and searched for lower magnetic states in small cells. Those phases were picked from lists of known and predicted crystals by earlier calculations and learned potentials' estimates, so one may have been missed. Unmeasured cells that seem to be only the host with a little of the guest weren't counted.", "Between the charges 0 and −2 this Ca's Bader charge changes by only 0.03 e, so the carriers that make that difference probably lie mostly on the host's atoms."], "on HSE06": ["Our DFT code then relaxed the perfect cell and three of the defect's structures in HSE06, on the same lattice. The perfect cell's atoms hardly moved. The valence-band top is the perfect cell's highest level, moved by HSE06's step from its k-point to the true top, and the gap of 3.3 eV is HSE06's by our DFT code.", "At each structure's end our DFT code searched for a lower electronic state, with the net spin free. The atoms were held in that search, so it can miss a state that is lower only once they have moved. For the states that count it found none more than 0.03 eV lower.", "With r²SCAN, VASP also relaxed the states that are stable or nearly so in a larger supercell, of 130 atoms whose images lie 12.4 Å apart, and corrected them likewise. That changed their energies by −0.16 eV at 0, −0.08 eV at −1 and −0.05 eV at −2. HSE06 wasn't run in that cell, and its energies at those charges are given the same changes. Any other charge takes the change of the nearest one that was repeated without a trapped carrier. Where its own hole is spread and not trapped, that state takes the change of the one without it.", "As the Fermi level rises through the gap, the defect's charge goes from 0 to −2. (0/−2) lies 0.77 eV above the valence-band top and 2.56 eV below the conduction-band bottom. It takes more than one electron at once (negative U), and there the charge −1 lies 0.43 eV higher. No positive state was found to be stable in the gap.", "Counting from the valence-band top, the study from r²SCAN's energies, in the same gap, has (0/−2) at 0.67 eV.", "At a charge of −2, it has 6 O at 2.16 Å, where Ti had 6 O at 1.95 Å.", "The defect's own relaxation in HSE06 gained 0.09 eV at 0, 0.06 eV at −1 and 0.04 eV at −2.", "The following capture's numbers are only for information, and aren't settled, since one of its two states isn't counted as stable. At a charge of 0 the defect can capture an electron from the conduction-band bottom, which frees 2.13 eV. Its luminescence isn't settled, since with the atoms held the charge of −1 didn't stay on the defect, so these numbers are only for information. The atoms then move, by 5.0 amu^½ Å in mass-weighted distance, and give 2.86 eV to phonons, which is more than that, so it gives off no light. Of that relaxation, 0.13 eV is the correction for the cell's size, mostly for the ions' polarisation beyond it. The motion and its forces are only those within the cell. By the forces that set off that motion, the phonons' mean energy is 9 meV, and so the Huang–Rhys factor is 306. The two states' parabolas cross 0.05 eV up, which is the classical barrier to capture without light. Any error in HSE06's gap passes into these energies. This capture is at the level (0/−1), 1.20 eV above the valence-band top and 2.13 eV below the conduction-band bottom. That isn't among the levels above, since the state at a charge of −1 misses being stable by 0.43 eV where it comes nearest.", "In such a compound of Ti, HSE06's gap may be too wide as well as too narrow, and the levels' depths err with it."], "on DD-RSH-CAM": ["Our DFT code then relaxed the perfect cell and three of the defect's structures in DD-RSH-CAM, on the same lattice. The perfect cell's atoms hardly moved. The valence-band top is the perfect cell's highest level, moved by DD-RSH-CAM's step from its k-point to the true top, and the gap of 4.3 eV is DD-RSH-CAM's by our DFT code. DD-RSH-CAM's share of exact exchange falls from 100% at short range to 18% at long range, which is the inverse of the crystal's electronic permittivity, and is half way between at 0.3 Å. Where a band edge is made of d levels whose shell isn't full, DD-RSH-CAM's gap can be far too wide: by 1 to 3 eV in the monoxides from MnO to NiO (Liu et al., 2020, J. Phys.: Condens. Matter 32, 015502). In our tests it is 0.7 eV too wide in TiO₂, whose shell is empty, and in LiCoO₂, whose cobalt has no moment, it is 6.5 eV where HSE06 gives 4.2.", "At each structure's end our DFT code searched for a lower electronic state, with the net spin free. The atoms were held in that search, so it can miss a state that is lower only once they have moved. For the states that count it found none more than 0.03 eV lower.", "With r²SCAN, VASP also relaxed the states that are stable or nearly so in a larger supercell, of 130 atoms whose images lie 12.4 Å apart, and corrected them likewise. That changed their energies by −0.16 eV at 0, −0.08 eV at −1 and −0.05 eV at −2. DD-RSH-CAM wasn't run in that cell, and its energies at those charges are given the same changes. Any other charge takes the change of the nearest one that was repeated without a trapped carrier. Where its own hole is spread and not trapped, that state takes the change of the one without it.", "As the Fermi level rises through the gap, the defect's charge goes from 0 to −2. (0/−2) lies 1.29 eV above the valence-band top and 2.98 eV below the conduction-band bottom. It takes more than one electron at once (negative U), and there the charge −1 lies 0.35 eV higher. No positive state was found to be stable in the gap.", "Counting from the valence-band top, the study from r²SCAN's energies, in HSE06's gap of 3.3 eV, has (0/−2) at 0.67 eV. That puts (0/−2) 2.66 eV below HSE06's conduction-band bottom.", "At a charge of −2, it has 6 O at 2.16 Å, where Ti had 6 O at 1.95 Å.", "The defect's own relaxation in DD-RSH-CAM gained 0.17 eV at 0, 0.13 eV at −1 and 0.10 eV at −2.", "The following capture's numbers are only for information, and aren't settled, since one of its two states isn't counted as stable. At a charge of 0 the defect can capture an electron from the conduction-band bottom, which frees 2.63 eV. Its luminescence isn't settled, since with the atoms held the charge of −1 didn't stay on the defect, so these numbers are only for information. The atoms then move, by 4.8 amu^½ Å in mass-weighted distance, and give 3.09 eV to phonons, which is more than that, so it gives off no light. Of that relaxation, 0.09 eV is the correction for the cell's size, mostly for the ions' polarisation beyond it. The motion and its forces are only those within the cell. By the forces that set off that motion, the phonons' mean energy is 28 meV, and so the Huang–Rhys factor is 109. The two states' parabolas cross 0.02 eV up, which is the classical barrier to capture without light. Any error in DD-RSH-CAM's gap passes into these energies. This capture is at the level (0/−1), 1.64 eV above the valence-band top and 2.63 eV below the conduction-band bottom. That isn't among the levels above, since the state at a charge of −1 misses being stable by 0.35 eV where it comes nearest. In that state, with one unpaired electron and 87% of the atoms' spin on two O, it has 6 O at 2.16 to 2.23 Å, where Ti had 6 O at 1.95 Å."]}, "run_times": ["HSE06 single point, with a search for lower states, in our DFT code, 2 runs (60 atoms): 207 to 311 s each on 8 vCPUs (AMD EPYC).", "HSE06 relaxation, with a search for lower states, in our DFT code, 4 runs (60 atoms): 83 to 1,047 s each on 8 vCPUs (AMD EPYC, Intel Xeon).", "HSE06 band edges of the host in our DFT code (5 atoms): 6 s on 16 vCPUs (AMD EPYC).", "DD-RSH-CAM single point, with a search for lower states, in our DFT code, 2 runs (60 atoms): 386 to 986 s each on 8 vCPUs (AMD EPYC).", "DD-RSH-CAM relaxation, with a search for lower states, in our DFT code, 5 runs (60 atoms): 120 to 1,000 s each on 8 vCPUs (AMD EPYC, Intel Xeon).", "DD-RSH-CAM band edges of the host in our DFT code (5 atoms): 7 s on 16 vCPUs (AMD EPYC).", "HSE06 single point of a reference in our DFT code, 2 runs (1 to 2 atoms): 13 to 37 s each on 8 vCPUs (AMD EPYC).", "r²SCAN single point, with a search for lower states, in our DFT code, 3 runs (60 atoms): 29 to 43 s each on 8 vCPUs (AMD EPYC).", "r²SCAN single point of a reference in our DFT code, 2 runs (1 to 2 atoms): 3 to 6 s each on 8 vCPUs (AMD EPYC)."]}